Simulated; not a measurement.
{"formula": "Sn2(SO4)3", "space_group": "P-1", "property": "point defect", "of": {"defect": "O vacancy", "site": ["O", "2i", 0.3208, 0.3906, 0.8582]}, "method": {"name": "DD-RSH-CAM supercell at one k-point, with the atoms held where r²SCAN+rVV10 left them after a search in PBEsol, and corrected for its size", "program": "VASP 6.6.1, with our DFT code for the band gap and the permittivities, and pydefect 0.10.1 for the correction", "known_error": "Seven anion vacancies' levels were 0.2 eV from measured ones on average."}, "notes": ["Only the nearest neighbours are listed, so longer bonds may be left out.", "The remaining notes are on the crystal's structure and ground state.", "The gap in r²SCAN+rVV10 is typically 20 to 30% too narrow, by our tests."], "caution": "Some of these results are doubtful; see the notes after them.", "structure": {"cell": {"a": 4.828, "b": 8.041, "c": 12.093, "alpha": 88.97, "beta": 86.57, "gamma": 73.51}, "sites": [["Sn", "1a", 0, 0, 0], ["Sn", "1b", 0, 0, 0.5], ["Sn", "2i", 0.2069, 0.4897, 0.2432], ["S", "2i", 0.1391, 0.8409, 0.7505], ["S", "2i", 0.3719, 0.289, 0.513], ["S", "2i", 0.3667, 0.2824, 0.9563], ["O", "2i", 0.0395, 0.6986, 0.7107], ["O", "2i", 0.0642, 0.0672, 0.157], ["O", "2i", 0.1186, 0.9751, 0.6612], ["O", "2i", 0.1901, 0.3638, 0.6081], ["O", "2i", 0.2048, 0.3621, 0.0552], ["O", "2i", 0.2842, 0.1395, 0.4661], ["O", "2i", 0.2966, 0.114, 0.9317], ["O", "2i", 0.3105, 0.7709, 0.0259], ["O", "2i", 0.3234, 0.7882, 0.4485], ["O", "2i", 0.3208, 0.3906, 0.8582], ["O", "2i", 0.3857, 0.4062, 0.4214], ["O", "2i", 0.4337, 0.7841, 0.7851]], "relaxed_in": "r²SCAN+rVV10", "starting_structure": "a calculated one from the Open Quantum Materials Database"}, "values": {"host_band_gap_eV": 6.41, "stable_charges": null, "transition_levels": [{"charges": "+2/0", "above_valence_band_eV": 1.66, "below_conduction_band_eV": 4.75}, {"charges": "0/-2", "above_valence_band_eV": null, "below_conduction_band_eV": null}]}, "ground_state": {"method": "r²SCAN+rVV10", "program": "our DFT code", "energy_above_hull_meV_per_atom": 5, "magnetic_order": "none"}, "notes_on_the_results": {"notes": ["From another starting structure this defect rearranged the whole cell, so a lower form exists, its energies are upper limits, and its levels may be wrong.", "Charges from +2 to −2 were calculated, in a supercell of 102 atoms whose images lie 10.5 Å apart. There, at one mean-value k-point, away from Γ, VASP relaxed twelve defect structures with PBEsol, and then, with r²SCAN+rVV10, the best at each charge that the defect held. A relaxation stops, often at its first step in the second functional, once it is predicted to gain under 4 meV more in the first or 8 meV in the second, and that gain is counted. One that runs out of steps may have up to 50 meV left. The size correction (after Kumagai and Oba) uses a static permittivity of 7 to 23 by axis. Of three sites it is on the one that is lowest at a charge of 0, by 0.66 and 0.69 eV in PBEsol. Its other charges were started only there, and on another site its levels may differ. Of the twelve sites that O has, only three were calculated.", "VASP then ran DD-RSH-CAM on five of the defect's structures and on the perfect cell, with the atoms held. Those are the states that were stable in r²SCAN or might become so, and the hybrid hasn't tested any other charge. The valence-band top is the perfect cell's highest level, moved by r²SCAN's step from its k-point to the true top, and the gap of 6.4 eV is DD-RSH-CAM's by our DFT code. These values leave out spin–orbit coupling, which hardly changes the ground state's gap. DD-RSH-CAM's share of exact exchange falls from 100% at short range to 33% at long range, which is the inverse of the crystal's electronic permittivity, and is half way between at 0.4 Å.", "The study in r²SCAN has these doubts. At a charge of −2, but for the move of the conduction-band bottom to HSE06's, electrons are bound hardly more deeply than in the perfect crystal, if at all, and may lie on the host. So that charge isn't counted. Whether a charge more negative than 0 is stable isn't known, since that turns on an energy that this method can't give. The hybrid ran only on its structures, so a level beside a charge of −2 isn't settled here either.", "As the Fermi level rises through the gap, the defect's charge seems to go from +2 to 0, then −2. (+2/0) lies 1.66 eV above the valence-band top and 4.75 eV below the conduction-band bottom. It takes more than one electron at once (negative U), and there the charge +1 lies 0.18 eV higher. (0/−2) isn't settled, and came out 4.17 eV above the valence-band top and 2.24 eV below the conduction-band bottom. It takes more than one electron at once (negative U), and there the charge −1 lies 0.69 eV higher.", "Counting from the valence-band top, the study from r²SCAN+rVV10's energies, in HSE06's gap of 4.6 eV, has (+2/0) at 0.84 eV; (0/−2) at 3.07 eV. That puts (+2/0) 3.77 eV and (0/−2) 1.55 eV below HSE06's conduction-band bottom. Not all of that study's levels are settled.", "At a charge of 0, its nearest S (at first 1.45 Å away) moves about 0.1 Å inwards. At a charge of −2, one O atom nearby moves 1.0 Å, and then has 1 S at 1.45 Å, while 3 other O atoms move 0.5 to 0.8 Å. At a charge of +2, one O atom nearby moves 1.1 Å, and then has 1 S at 1.55 Å, while 4 other O atoms move 0.6 to 1.0 Å.", "At a charge of −2, DD-RSH-CAM leaves a force of 2.4 eV/Å, net of any in the perfect cell, on an atom, so that state might gain up to some tenths of an eV by relaxing.", "In the study in r²SCAN, the last hole at a charge of +2 is bound hardly more deeply, if at all, than one that traps itself in the perfect crystal, which gains 1.07 eV with its self-interaction avoided. So it may belong or pass to the host, and that charge may not be stable. In our tests on nine oxides of Zn, Cd or main-group metals, DD-RSH-CAM's gap was always wider than the measured one, by 0.7 eV on average. So this gap may be too wide, and levels may lie nearer one edge or both than is given.", "The remark that a lower form exists rests on runs at a charge of +4 and −4, beyond the charges that were calculated here. So a further charge may be stable, but that doesn't show a lower form at any of these."]}, "run_times": {"this_property": ["Our DFT code, r²SCAN DFPT permittivity and Born charges with their ground state (34 atoms, 24 k-points, further k-points of its own for the field's response): 27 s on 16 vCPUs (AMD EPYC).", "Our DFT code, RPA@r²SCAN dielectric matrix at one q-point with its ground state (34 atoms, 2 k-points, 1,875 empty bands, 150 eV screening cutoff): 75 s on 16 vCPUs (AMD EPYC).", "Our DFT code, DD-RSH-CAM single point (34 atoms, 16 k-points): 3.3 min on 16 vCPUs (AMD EPYC).", "Our DFT code, DD-RSH-CAM's screened stand-in single point with band energies (34 atoms, 16 k-points, bands at 5 k-points): 5.7 min on 16 vCPUs (AMD EPYC).", "Our DFT code, r²SCAN single point, 2 runs (34 atoms): 9 s (24 k-points) and 26 s (96 k-points) on 16 vCPUs (AMD EPYC).", "Our DFT code, r²SCAN single point with band energies, 4 runs (34 atoms): from 18 s (48 k-points, bands at 4 k-points) to 66 s (24 k-points, bands at 74 k-points) on 16 vCPUs (AMD EPYC), summing to 2.2 min.", "Our DFT code, HSE06 single point with band energies (34 atoms, 16 k-points, bands at 5 k-points): 4.7 min on 16 vCPUs (AMD EPYC).", "Our DFT code, r²SCAN DFPT Γ-point phonons, permittivity and Born charges with their ground state (34 atoms, 24 k-points, further k-points of its own for the field's response): 2.3 min on 16 vCPUs (AMD EPYC).", "pydefect, finite-size charge corrections, 16 runs: 2 to 4 s each on 4 vCPUs (AMD EPYC), summing to 48 s.", "Its runs, timed or not, include those on the perfect crystal, and the semilocal search for the defect's structures."]}}